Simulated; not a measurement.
{"formula": "TiZnAl", "space_group": "Imma", "property": "magnetic moments under pressure", "method": {"name": "r²SCAN, from cells of slightly less and more volume with the shape and atoms relaxed, at 0 K", "program": "dft", "known_error": "In our tests of r²SCAN on three strongly magnetic metals, the net moment's fall with pressure was within 12% of the measured one in two of them, but three times too small in YFe₂, and in 29 crystals whose d ln m/d ln V was 1 or more, another meta-GGA found no magnetic order in half, and typically differed by a factor of two in the rest."}, "notes": ["The remaining notes are on the crystal's structure and ground state.", "r²SCAN can give a metal moments that are too large, or that the real one lacks, and can choose the wrong order."], "caution": "The crystal's structure or ground state is in some doubt; see the notes after the results.", "values": {"log_moment_slope_with_log_volume": 1.62, "hydrostatic_bulk_modulus_GPa": 118}, "structure": {"cell": {"a": 4.969, "b": 5.154, "c": 7.13}, "sites": [["Ti", "4e", 0, 0.25, 0.6301], ["Zn", "4c", 0.25, 0.25, 0.25], ["Al", "4a", 0, 0, 0]], "relaxed_in": "r²SCAN", "starting_structure": "a guess, made by putting other elements into another crystal's structure, and relaxing or resizing it with learned potentials"}, "ground_state": {"method": "r²SCAN", "program": "dft", "energy_above_hull_meV_per_atom": 18, "magnetic_order": "antiferromagnetic", "kind_of_order_is_decided_in_this_method": false}, "notes_on_the_results": {"notes": ["With 2% less and more volume (steps of 0.02 in ln V), and the shape and atoms relaxed, in the same magnetic order, the pressure changes by +2.47 and −2.27 GPa, which is a bulk modulus of 118 GPa. Each 1% of volume changes a by 0.30%, b by 0.36% and c by 0.34%.", "The integral of the spin density's size, which is 0.32 μB per atom, changes by −3.21% when squeezed and by +3.29% when stretched, so d ln m/d ln V is 1.62.", "The remaining notes are on the crystal's structure and ground state.", "The magnetic order is undecided, since the lowest states are too close to rank with confidence.", "In its magnetic order, a distortion strains the crystal by up to 0.5% and shifts atoms by up to 0.02 Å, which is averaged out in the structure that is given."]}, "run_times": {"this_property": ["r²SCAN relaxation in a fixed cell, 7 runs (12 atoms, 500 k-points, spin-polarised): from 21 s (1 step) to 38 s (3 steps) on 16 vCPUs (AMD EPYC), summing to 3.3 min."]}}